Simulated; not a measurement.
{"formula": "Hf2Ti4Ge3C3", "space_group": "C2/c", "property": "orbital make-up of the electronic states", "method": {"name": "r²SCAN, with Löwdin's projections of the states", "program": "our DFT code", "known_error": "In our tests on 61 crystals, our DFT code and VASP agreed within 0.05 eV on a centre and 1 point on a share nine times in ten, but another choice of orbitals often changes a share by 10 to 60% of itself, and typically moves a centre by 0.1 eV, or by 0.3 for an early metal's d and 0.7 for a metal's p."}, "notes": ["Our DFT code projects the states on free atoms' orbitals, made orthogonal by Löwdin's method, and our own script averages over energy, so counts and shares are approximate.", "A shell's centre is the mean energy of the middle 80% of its filled states, over all its element's atoms, and its marks are the means around their 10% and 90% points. Its count includes its share of the bonds, so a formally empty shell has one too.", "Energies are from the Fermi level, and states are counted down to −17 eV. A shell may have gaps between its marks, so its centre is a mean and needn't be a level. Weight in a distant band can pull a mark far out, and the centre too.", "Densities of states are of both spins, and are converged to about 5%, except beside narrow peaks and in dips. Those at the Fermi level are averaged over about 0.1 eV, so beside a steep edge they take in its tail.", "The rest of the states lies in shells that aren't named, such as most elements' outer s, or in no orbital, as between the atoms. Most metals' empty p shells aren't projected on, so their neighbours' counts and shares take in part of that weight.", "These states are calculated without spin–orbit coupling, which would split Hf 5d."], "structure": {"cell": {"a": 9.482, "b": 5.472, "c": 13.428, "beta": 103.7}, "sites": [["Hf", "8f", 0.0493, 0.0827, 0.9009], ["Ti", "8f", 0.1124, 0.4156, 0.0863], ["Ti", "8f", 0.2213, 0.4171, 0.4137], ["Ge", "4e", 0, 0.5408, 0.25], ["Ge", "8f", 0.1888, 0.1041, 0.2505], ["C", "4c", 0.25, 0.25, 0], ["C", "8f", 0.0845, 0.2534, 0.5]], "relaxed_in": "r²SCAN", "starting_structure": "a calculated one from the Open Quantum Materials Database"}, "values": {"filled_shells": {"Hf 5d": {"electrons_per_atom": 3.0, "centre_eV": null, "lower_mark_eV": null, "upper_mark_eV": -0.7}, "Ti 3d": {"electrons_per_atom": 2.8, "centre_eV": -2.67, "lower_mark_eV": null, "upper_mark_eV": -0.5}, "Ge 4s": {"electrons_per_atom": 1.4, "centre_eV": -8.85, "lower_mark_eV": -11.1, "upper_mark_eV": -4.7}, "Ge 4p": {"electrons_per_atom": 2.9, "centre_eV": -3.25, "lower_mark_eV": null, "upper_mark_eV": -1.4}, "C 2p": {"electrons_per_atom": 3.3, "centre_eV": -3.71, "lower_mark_eV": -5.2, "upper_mark_eV": -2.6}}, "states_at_the_fermi_level_per_eV_per_atom": 0.4, "mean_states_per_eV_per_atom_in_ranges_from_the_fermi_level": {"−1.5 to 0 eV": 0.33, "−0.3 to 0 eV": 0.35, "0 to 0.3 eV": 0.4, "0 to 1.5 eV": 0.56}, "shares_at_the_fermi_level_percent": {"Ti 3d": 59, "Hf 5d": 20, "Ge 4p": 13, "C 2p": 3, "Ge 4s": 1, "the rest": 4}, "states_at_the_fermi_level_per_eV_per_atom_of_its_element": {"Hf 5d": 0.47, "Ti 3d": 0.71, "Ge 4s": 0.019, "Ge 4p": 0.21, "C 2p": 0.049}}, "ground_state": {"method": "r²SCAN", "program": "our DFT code", "energy_above_hull_meV_per_atom": 19, "magnetic_order": "none"}, "notes_on_the_results": {"notes": ["Part of Hf 5d lies far down, among the s bands, which pull its lower mark down to −9.5 eV, and can pull its centre too, which comes out at −3.47 eV, so neither is given as a value.", "Part of Ti 3d lies far down, among the s bands, which pull its lower mark down to −7.0 eV, so that isn't given as a value.", "Part of Ge 4p lies far down, among the s bands, which pull its lower mark down to −7.3 eV, so that isn't given as a value.", "Within 1.5 eV of the Fermi level the density of states, per eV and atom and averaged over about 0.1 eV, is highest (0.74) at +1.30 eV. Within 1.5 eV of the Fermi level it is lowest (0.26) at −0.75 eV."]}, "run_times": {"this_property": ["Our DFT code, r²SCAN single point with density of states (24 atoms, 8×8×8 k-mesh, 14×14×14 k-mesh for the density of states): 7.2 min on 16 vCPUs (Intel Xeon)."]}}